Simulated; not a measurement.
{"formula": "TiNb3S6", "space_group": "P6_322", "property": "relaxed structure and formation energy", "method": {"name": "r²SCAN", "program": "dft", "known_error": "On compounds other than oxides and halides in our tests, it missed measured formation enthalpies by 0.06 eV per atom and volumes by 1.6% on average. Its competing phases and elements may have used any of our builds. Put on one zero, their energies agreed within 0.13 meV per atom in nine of ten, but about one magnetic run in fifty ended in another state."}, "notes": ["A learned potential took the relaxation's first steps, and DFT finished it. No distortion of lower symmetry was looked for, except any that an order of spins or orbitals brings, so the crystal may be unstable against one.", "The hull is built from a list of measured and predicted phases of these elements, in the same method. Most of those were relaxed by a learned potential and then loosely by DFT, which in a few left the potential's cell as it was.", "In our tests the cohesive energies of 22 transition metals missed by 0.4 eV per atom on average, and a compound carries its elements' errors in proportion.", "A label such as Nb1 counts that element's sites, in the structure's order.", "The formation energy is relative to ω-Ti (lower in r²SCAN than its usual form), bcc Nb and orthorhombic S₈.", "Our list of phases has no other structure of this formula, so none was compared.", "r²SCAN can give a metal moments that are too large, or that the real one lacks, and can choose the wrong order."], "caution": "Some of these results are doubtful; see the notes after them.", "structure": {"cell": {"a": 5.794, "c": 12.528}, "sites": [["Ti", "2c", "1/3", "2/3", 0.25], ["Nb", "2a", 0, 0, 0], ["Nb", "4f", "1/3", "2/3", 0.5021], ["S", "12i", 0.0024, 0.334, 0.1255]], "relaxed_in": "r²SCAN", "before_relaxation": {"source": "a calculated one from the Materials Project", "space_group": "P6_322", "cell": {"a": 5.813, "c": 12.536}, "sites": [["Ti", "2c", "1/3", "2/3", 0.25], ["Nb", "2a", 0, 0, 0], ["Nb", "4f", "1/3", "2/3", 0.5021], ["S", "12i", 0.0022, 0.3338, 0.1261]]}}, "values": {"formation_energy_eV_per_atom": -1.465, "energy_above_hull_meV_per_atom": 0, "cohesive_energy_eV_per_atom": 5.64, "band_gap_eV": 0.0, "states_at_fermi_level_per_eV_per_atom": 0.04, "unenhanced_sommerfeld_coefficient_mJ_per_K2_per_mol_of_atoms": 0.09, "density_g_per_cm3": 4.73, "volume_Å3_per_atom": 18.21, "magnetic_order": "ferromagnetic", "kind_of_order_is_decided_in_this_method": false, "net_moment_μB_per_formula_unit": 1.0, "dimensions_of_bonding": 3, "is_polar": false, "nearest_neighbours_Å": {"Nb–S": 2.48, "Ti–S": 2.48}, "neighbours": {"Ti": "6 S at 2.48 Å and 2 Nb at 3.16 Å [TiS₆ octahedron, angles 85 to 96°]", "Nb1": "6 S at 2.49 Å and 6 Nb at 3.35 Å [NbS₆ trigonal prism]", "Nb2": "6 S (3 at 2.48 and 3 at 2.50 Å), 1 Ti at 3.16 Å and 6 Nb at 3.35 Å [NbS₆ trigonal prism]", "S": "1 Ti at 2.48 Å and 3 Nb (1 at 2.48, 1 at 2.49 and 1 at 2.50 Å)"}, "lowest_mixture_of_other_formulas": [{"formula": "TiNb4S8", "space_group": "P6_3/mmc", "share_of_atoms": 0.65, "formation_energy_eV_per_atom": -1.426, "structure_is_from": "the Materials Project"}, {"formula": "Nb2S3", "space_group": "P6_322", "share_of_atoms": 0.25, "formation_energy_eV_per_atom": -1.341, "structure_is_from": "our own calculations"}, {"formula": "TiS", "space_group": "P-6m2", "share_of_atoms": 0.1, "formation_energy_eV_per_atom": -1.651, "structure_is_from": "the Materials Project"}], "energy_above_that_mixture_meV_per_atom": -38}, "notes_on_the_results": {"notes": ["The states at the Fermi level are averaged over about 0.1 eV. Its bands overlap so little that this average may be what gives it most of them, so they and the Sommerfeld coefficient are only rough.", "Through its 6 S, Ti shares faces with 2 Nb, and corners with 12 Nb. Through its 6 S, Nb1 shares edges with 6 Nb, and corners with 6 Ti. Through its 6 S, Nb2 shares a face with 1 Ti, edges with 6 Nb, and corners with 3 Ti.", "The relaxed crystal is itself among the listed phases, one from the Materials Project, and the Materials Project or the COD lists a sample in its space group.", "The magnetic order is undecided, since the lowest states are too close to rank with confidence.", "It has no gap, as the valence and conduction bands overlap, by at least 0.19 eV.", "Its bands, in r²SCAN, touch or overlap only slightly, and that functional can close a real gap."]}, "run_times": {"relaxation_and_ground_state": ["r²SCAN single point, 2 runs (20 atoms, spin-polarised): 23 s (75 k-points, light settings) and 43 s (32 k-points) on 4 vCPUs (AMD EPYC).", "r²SCAN single point, 5 runs (spin-polarised): from 23 s (20 atoms, 196 k-points, light settings) to 48 s (40 atoms, 98 k-points, light settings) on 16 vCPUs (AMD EPYC), summing to 3.0 min.", "r²SCAN relaxation (20 atoms, 147 k-points, spin-polarised, 6 steps): 98 s on 16 vCPUs (AMD EPYC).", "r²SCAN single point (20 atoms, 196 k-points, light settings): 32 s on 4 vCPUs (Intel Xeon).", "r²SCAN single point, 13 runs (spin-polarised): from 12 s (20 atoms, 75 k-points, light settings) to 1.8 min (40 atoms, 120 k-points) on 16 vCPUs (AMD EPYC), summing to 13 min.", "r²SCAN relaxation, 3 runs (spin-polarised): from 53 s (20 atoms, 240 k-points, 2 steps) to 91 s (40 atoms, 60 k-points, 5 steps) on 16 vCPUs (AMD EPYC), summing to 3.3 min.", "r²SCAN single point with band energies, 3 runs (20 atoms, 240 k-points, spin-polarised): from 44 s (bands at 8 k-points) to 87 s (bands at 134 k-points) on 16 vCPUs (AMD EPYC), summing to 3.0 min.", "Together these used 6.5 vCPU-hours."]}}